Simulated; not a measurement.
{"formula": "LiAg2NpS4", "space_group": "P2/m", "property": "magnetic ground state among collinear orders", "method": {"name": "r²SCAN", "program": "dft", "known_error": "On compounds of Ce, Yb and the actinides in our tests, it told rightly whether a magnet has a net moment or is an antiferromagnet in 29 of 41, and gave moments to 30 of 43 that have no magnetic order."}, "notes": ["The moments are spins alone, and a site's is that within a sphere whose radius is about 0.4 of its atom's shortest bond.", "A label such as S1 counts that element's sites, in the structure's order.", "The values with spin–orbit coupling rest on a further run, with no atom moved and the spins started along c. All the others leave it out. A small change in an actinide's spin doesn't show that the coupling matters little.", "A partly filled 5f shell has several states in r²SCAN, and a calculation can end in one that is up to 0.1 eV per atom above the lowest, with another gap and another ranking of the magnetic orders.", "The moments on neptunium are the spins alone, without the orbital moment, which opposes the spin and is usually as large or larger. The real moments on neptunium, and their order, may be quite different, or they may vanish.", "r²SCAN puts the filled 5f levels of neptunium too high and the empty ones too low, which can close a gap.", "r²SCAN can give a metal moments that are too large, or that the real one lacks, and can choose the wrong order."], "caution": "Some of these results are doubtful; see the notes after them.", "structure": {"cell": {"a": 6.32, "b": 4.007, "c": 6.525, "beta": 107.88}, "sites": [["Li", "1a", 0, 0, 0], ["Ag", "1e", 0.5, 0.5, 0], ["Ag", "1g", 0.5, 0, 0.5], ["Np", "1f", 0, 0.5, 0.5], ["S", "2m", 0.2384, 0, 0.7434], ["S", "2n", 0.2335, 0.5, 0.2456]], "relaxed_in": "r²SCAN", "starting_structure": "a calculated one from the Alexandria database"}, "values": {"magnetic_order": "antiferromagnetic", "kind_of_order_is_decided_in_this_method": true, "net_moment_μB_per_formula_unit": 0.0, "site_moments_μB": {"Np": [2.53, -2.53], "S1": [0.06, -0.06], "S2": [0.14, -0.14]}, "with_spin_orbit": {"sizes_of_spin_moments_μB": {"Np": 2.34}}, "without_it_on_the_same_k_points": {"sizes_of_spin_moments_μB": {"Np": 2.53}}, "list_of_orders": [{"order": "spins opposed in none of the Np–Np pairs at 4.01 Å, none at 6.30 Å and all at 6.55 Å", "energy_meV_per_magnetic_atom": -5.7}, {"order": "the ground state's order (spins opposed in none of the Np–Np pairs at 4.01 Å, all at 6.30 Å and all at 6.55 Å)", "energy_meV_per_magnetic_atom": -5.4}, {"order": "spins opposed in none of the Np–Np pairs at 4.01 Å, none at 6.30 Å and half at 6.55 Å", "energy_meV_per_magnetic_atom": -2.3}, {"order": "spins opposed in none of the Np–Np pairs at 4.01 Å, all at 6.30 Å and half at 6.55 Å", "energy_meV_per_magnetic_atom": -2.2}, {"order": "parallel spins", "energy_meV_per_magnetic_atom": 0}, {"order": "spins opposed in all of the Np–Np pairs at 4.01 Å, all at 6.30 Å and none at 6.55 Å", "energy_meV_per_magnetic_atom": 95}]}, "ground_state": {"method": "r²SCAN", "program": "dft", "energy_above_hull_meV_per_atom": 77}, "notes_on_the_results": {"notes": ["By their coarse meshes of k-points, the list's energies can be several meV off.", "Spins are parallel out to 4.01 Å, and opposed in all of the Np–Np pairs at 6.32 Å and in all at 6.53 Å. The spins form alternating (1 0 −1) layers, 5.2 Å apart.", "This is the lowest state found from 13 collinear starts. The list's distances and energies, per Np, are from rougher runs with fewer k-points, on the structure relaxed from parallel spins. With the two compared states relaxed and with the full k-points, this state lies 6.4 meV per Np below parallel spins. The order that is lowest in the list has no final run to set against this one, so the pattern of the opposed spins is in doubt. The list leaves out further states, from −1.2 up.", "The ground state's bands, in r²SCAN, touch or overlap only slightly, and that functional can close a real gap."]}}